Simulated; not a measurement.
{"material": "amorphous SiO₂/largely crystalline HfO₂ with an oxide layer of W", "family": "dipole layers between amorphous silica and largely crystalline hafnia", "design": {"dopant": "W", "codopant": null, "share": 50}, "added_cations_1e14_per_cm2": {"W": 7.26}, "method": "Learned potentials made this structure. NEP89 quenched the two films, and PET-MAD relaxed them, and then, with every mass set to 25 u, melted the middle of the stack at 5000 K, held it at 3200 K for 4.5 ps, cooled it to 1400 K in 9 ps and then to 100 K, and relaxed it. r²SCAN at 500 eV (PAW, Γ point, dipole correction) then relaxed it for up to 12 steps, towards 0.12 eV/Å. Atoms tagged 0 stayed where the potentials put them, and those tagged 2 moved as one body. The undoped stacks' and crystalline oxides' values were calculated beforehand in the DFT code, with the same PAW files. A threshold shift is the vacuum step of a blank, which is the same stack with a layer of HfO₂, less this stack's.", "check_against_measurements": "This method missed its check: for six elements, differences between mean shifts were 0.32 V off, where 0.25 was allowed and predicting no change gives 0.44. That supports a large change's direction, and not its size. The other quantities are unchecked. No measured shift was compared for W.", "limits": "There is no silicon channel, gate metal or fixed charge, and the layer was put at the interface by hand. The potentials have no explicit long-range electrostatics. PET-MAD's energies favour large dipoles more than r²SCAN's do, so it probably exaggerates differences between layers. The slab's free faces can set its gap. The melt's height is fixed by an assumed volume for each oxide, which the added thickness mostly repeats.", "note": "This is one small glass. Its step scatters from glass to glass by 0.6 to 1.2 V, depending on the layer, so only the mean of many is a prediction. A state's shares are as the DFT code divides it among the atoms, and another division would give other shares.", "zero_of_the_shifts": "The blank only adds HfO₂ to HfO₂, which should shift nothing, yet its vacuum step lies 0.26 ± 0.05 V from that of the stack with no layer, for an unknown cause. So the zero of these shifts is unsure by about that much, and those from the blank were mostly more negative than the measured ones. This layer's mean shift is negative from the blank and positive from the stack with no layer, so the calculation doesn't show which way it moves a threshold.", "threshold_shift_of_all_cells_V": {"mean": -0.239, "standard_error": 0.08, "cells": 127, "mean_from_the_stack_with_no_layer": 0.022}, "r2SCAN": {"vacuum_step_hafnia_less_silica_eV": -1.101, "slab_gap_eV": 2.317, "highest_filled_state_shares": {"O": 0.96, "Si": 0.0, "Hf": 0.04, "W": 0.0}, "lowest_empty_state_shares": {"O": 0.38, "Si": 0.01, "Hf": 0.07, "W": 0.54}, "threshold_shift_V": -0.443, "largest_force_left_eV_per_angstrom": 0.085, "dopants": {"W": {"effective_coordination_number": 4.54, "oxygen_bond_angstrom": 1.841, "share_of_its_oxygens_on_Si": 0.09, "share_of_its_oxygens_on_Hf": 0.65}}, "Si_O_Si_bridges": 46, "oxygens_on_one_Si": 4, "O_O_bonds": 0}, "structure_from_the_learned_potentials": {"cell_angstrom": [10.5, 10.5, 31.0], "elements": "O Si Si Si O O O Si O O O O O O O Si O O Si Si O O Si O O Si O O Si O Si O Si O Si O O O Si O O O O O Si Si O O O Si O O O O Si O O Si O O O O O Si O Si O Si Si Si O O O O O Hf O Hf O O Hf Hf Hf Hf Hf O O O Hf O O O O Hf O Hf O O O O O O O O O O O O O Hf O Hf Hf O Hf Hf O O O O Hf Hf O O O Hf O O Hf O Hf Hf Hf O O O Hf O O O O Hf O O O O O W O W W W O W O O O O O O O O O O O O O O O W O O W W O O", "tags": "11101010011010101100010010001110100001111110111101101010100001010011101011112111111121212122222122121222122212212221111121112221112222112212212111111111111111111111111111111111", "positions_angstrom": [[0.076, 7.464, 13.557], [6.789, 9.548, 10.522], [1.177, 7.319, 12.38], [6.634, 8.382, 7.546], [5.038, 1.855, 12.85], [3.826, 2.789, 8.861], [6.308, 8.268, 11.43], [9.465, 2.589, 8.314], [0.504, 2.255, 7.85], [4.299, 4.808, 19.854], [0.551, 7.797, 10.936], [0.215, 10.23, 7.808], [5.926, 0.396, 10.811], [9.564, 5.928, 6.126], [8.302, 9.927, 11.0], [0.152, 10.073, 6.172], [0.539, 3.27, 11.646], [6.497, 3.007, 10.938], [8.408, 1.641, 5.877], [4.251, 2.934, 7.321], [5.741, 6.997, 7.548], [2.999, 0.222, 12.173], [5.97, 5.375, 7.469], [7.142, 5.053, 6.405], [6.79, 5.579, 11.469], [5.689, 0.572, 6.139], [8.088, 7.968, 7.003], [10.138, 7.206, 8.437], [0.069, 1.9, 10.917], [1.549, 5.737, 12.21], [6.111, 4.515, 10.474], [8.391, 1.663, 7.512], [3.395, 3.676, 10.133], [6.766, 9.087, 8.988], [2.854, 0.858, 6.185], [1.548, 0.157, 5.513], [4.211, 0.313, 5.469], [1.172, 1.074, 10.029], [9.972, 6.966, 10.016], [3.292, 2.588, 17.184], [4.515, 4.736, 10.587], [8.962, 9.58, 13.559], [2.037, 4.502, 9.879], [4.683, 4.481, 7.022], [9.122, 8.017, 13.945], [2.684, 9.73, 13.416], [8.01, 7.151, 13.148], [9.356, 2.297, 9.899], [3.076, 2.492, 6.26], [6.268, 1.654, 11.813], [10.174, 5.401, 10.383], [6.43, 4.784, 8.905], [8.471, 7.291, 10.483], [9.149, 4.119, 7.917], [7.378, 7.058, 11.659], [2.651, 0.53, 7.795], [2.432, 8.232, 12.849], [9.586, 7.378, 6.904], [9.504, 0.503, 5.478], [8.792, 3.213, 5.478], [6.974, 1.133, 5.288], [3.124, 2.678, 11.345], [6.045, 9.573, 6.633], [3.444, 1.732, 12.58], [5.433, 1.809, 7.176], [8.686, 4.574, 6.424], [10.12, 0.912, 12.088], [8.731, 0.162, 12.386], [0.959, 4.723, 11.071], [1.196, 0.878, 8.429], [7.564, 1.247, 12.704], [10.424, 8.464, 6.006], [5.014, 0.419, 21.417], [4.447, 7.938, 18.958], [1.61, 2.502, 22.017], [0.59, 6.04, 20.563], [10.138, 1.302, 23.896], [3.169, 3.572, 21.465], [4.166, 8.338, 21.656], [8.416, 2.026, 22.092], [2.456, 1.1, 18.46], [10.371, 1.815, 21.074], [10.299, 9.052, 21.559], [5.144, 9.981, 19.513], [6.638, 5.081, 25.285], [6.064, 6.645, 20.751], [4.889, 9.033, 25.65], [4.92, 2.88, 22.087], [4.889, 7.665, 24.179], [2.39, 5.398, 21.447], [3.133, 3.831, 23.699], [6.638, 6.549, 23.89], [10.141, 3.83, 23.702], [10.137, 5.08, 25.288], [3.136, 1.301, 23.894], [5.054, 10.326, 15.979], [4.885, 3.784, 25.65], [1.39, 9.03, 25.651], [3.56, 5.742, 17.22], [10.137, 6.549, 23.895], [0.205, 6.025, 16.336], [1.39, 3.783, 25.662], [1.387, 0.972, 25.712], [8.388, 0.976, 25.71], [1.169, 10.494, 21.844], [8.384, 6.228, 25.709], [6.645, 3.828, 23.702], [4.889, 0.974, 25.704], [0.836, 1.469, 19.414], [4.888, 2.415, 24.178], [6.645, 9.078, 23.696], [8.211, 0.286, 18.814], [1.387, 7.664, 24.176], [1.386, 6.226, 25.709], [8.388, 7.667, 24.177], [10.107, 7.517, 17.772], [1.289, 3.444, 15.746], [8.496, 7.961, 21.929], [1.531, 8.155, 17.324], [1.108, 7.554, 21.979], [10.138, 10.327, 25.282], [3.208, 10.152, 21.902], [6.448, 1.128, 19.48], [7.145, 3.872, 20.455], [3.139, 6.55, 23.894], [6.64, 10.33, 25.281], [10.14, 9.079, 23.695], [7.049, 9.12, 20.037], [6.602, 2.088, 21.295], [5.718, 1.717, 15.944], [1.387, 2.417, 24.185], [8.39, 2.419, 24.183], [3.137, 10.326, 25.281], [8.393, 3.784, 25.66], [8.809, 2.237, 19.589], [10.312, 7.911, 19.792], [3.137, 5.079, 25.286], [6.641, 1.301, 23.891], [1.35, 10.305, 14.189], [4.889, 6.226, 25.712], [8.391, 9.033, 25.652], [3.84, 6.707, 20.618], [3.137, 9.078, 23.694], [9.349, 10.486, 20.477], [6.456, 9.654, 17.691], [2.554, 2.151, 13.88], [2.251, 6.842, 19.393], [3.194, 7.464, 17.637], [7.984, 7.199, 18.536], [3.843, 3.958, 18.198], [6.99, 2.885, 16.616], [7.618, 7.351, 20.364], [3.888, 10.002, 14.451], [7.35, 8.368, 16.595], [5.473, 3.879, 17.455], [8.932, 7.832, 15.583], [8.078, 1.547, 17.16], [3.46, 2.576, 19.599], [10.159, 5.621, 18.679], [7.761, 4.231, 17.939], [1.38, 0.83, 16.703], [6.674, 9.308, 15.21], [4.193, 0.138, 17.783], [8.772, 5.811, 20.646], [7.608, 3.602, 15.216], [6.42, 6.948, 16.546], [10.368, 3.941, 20.557], [10.027, 1.741, 14.721], [3.057, 10.167, 19.888], [8.692, 4.108, 19.493], [9.002, 9.274, 17.629], [4.073, 8.368, 16.423], [1.172, 1.488, 15.033], [0.627, 4.428, 17.086], [1.902, 4.376, 18.399], [9.916, 3.334, 17.665]]}, "structure_after_r2SCAN": {"cell_angstrom": [10.5, 10.5, 31.0], "elements": "O Si Si Si O O O Si O O O O O O O Si O O Si Si O O Si O O Si O O Si O Si O Si O Si O O O Si O O O O O Si Si O O O Si O O O O Si O O Si O O O O O Si O Si O Si Si Si O O O O O Hf O Hf O O Hf Hf Hf Hf Hf O O O Hf O O O O Hf O Hf O O O O O O O O O O O O O Hf O Hf Hf O Hf Hf O O O O Hf Hf O O O Hf O O Hf O Hf Hf Hf O O O Hf O O O O Hf O O O O O W O W W W O W O O O O O O O O O O O O O O O W O O W W O O", "tags": "11101010011010101100010010001110100001111110111101101010100001010011101011112111111121212122222122121222122212212221111121112221112222112212212111111111111111111111111111111111", "positions_angstrom": [[0.096, 7.425, 13.585], [6.762, 9.47, 10.537], [1.128, 7.221, 12.361], [6.634, 8.382, 7.546], [5.037, 1.784, 12.846], [3.826, 2.789, 8.861], [6.253, 8.168, 11.396], [9.465, 2.589, 8.314], [0.504, 2.255, 7.85], [4.269, 4.398, 19.838], [0.44, 7.704, 10.955], [0.215, 10.23, 7.808], [5.913, 0.323, 10.825], [9.564, 5.928, 6.126], [8.271, 9.791, 11.06], [0.152, 10.073, 6.172], [0.489, 3.186, 11.664], [6.468, 2.932, 10.899], [8.408, 1.641, 5.877], [4.251, 2.934, 7.321], [5.741, 6.997, 7.548], [3.078, 0.09, 12.125], [5.97, 5.375, 7.469], [7.142, 5.053, 6.405], [6.746, 5.484, 11.492], [5.689, 0.572, 6.139], [8.088, 7.968, 7.003], [10.138, 7.206, 8.437], [0.033, 1.822, 10.918], [1.463, 5.636, 12.214], [6.08, 4.449, 10.46], [8.391, 1.663, 7.512], [3.366, 3.612, 10.157], [6.766, 9.087, 8.988], [2.854, 0.858, 6.185], [1.548, 0.157, 5.513], [4.211, 0.313, 5.469], [1.163, 1.037, 10.031], [9.906, 6.878, 9.989], [3.237, 2.212, 17.192], [4.486, 4.673, 10.599], [8.921, 9.503, 13.614], [1.994, 4.412, 9.902], [4.683, 4.481, 7.022], [9.111, 7.922, 13.922], [2.714, 9.561, 13.321], [8.043, 7.079, 13.056], [9.339, 2.246, 9.89], [3.076, 2.492, 6.26], [6.262, 1.592, 11.802], [10.127, 5.312, 10.346], [6.43, 4.784, 8.905], [8.378, 7.166, 10.382], [9.149, 4.119, 7.917], [7.336, 6.967, 11.609], [2.651, 0.53, 7.795], [2.448, 8.085, 12.72], [9.586, 7.378, 6.904], [9.504, 0.503, 5.478], [8.792, 3.213, 5.478], [6.974, 1.133, 5.288], [3.109, 2.584, 11.348], [6.045, 9.573, 6.633], [3.452, 1.612, 12.561], [5.433, 1.809, 7.176], [8.686, 4.574, 6.424], [10.099, 0.802, 12.068], [8.711, 0.07, 12.417], [0.891, 4.632, 11.068], [1.196, 0.878, 8.429], [7.565, 1.191, 12.686], [10.424, 8.464, 6.006], [4.96, -0.025, 21.439], [4.419, 7.567, 18.949], [1.526, 2.099, 22.024], [0.57, 5.66, 20.522], [10.034, 0.9, 23.902], [3.073, 3.168, 21.467], [4.098, 7.888, 21.699], [8.342, 1.612, 22.09], [2.406, 0.702, 18.453], [10.308, 1.412, 21.076], [10.214, 8.652, 21.572], [5.105, 9.601, 19.507], [6.534, 4.678, 25.291], [6.04, 6.251, 20.673], [4.785, 8.63, 25.656], [4.804, 2.45, 22.089], [4.785, 7.262, 24.185], [2.359, 5.017, 21.406], [3.03, 3.428, 23.705], [6.534, 6.146, 23.896], [10.037, 3.428, 23.708], [10.033, 4.677, 25.294], [3.032, 0.899, 23.9], [5.01, 9.996, 15.976], [4.781, 3.381, 25.656], [1.286, 8.627, 25.657], [3.503, 5.403, 17.156], [10.033, 6.147, 23.901], [0.042, 5.692, 16.299], [1.286, 3.38, 25.668], [1.283, 0.57, 25.718], [8.284, 0.574, 25.716], [1.108, 10.07, 21.858], [8.28, 5.825, 25.715], [6.541, 3.426, 23.708], [4.785, 0.572, 25.71], [0.798, 1.037, 19.433], [4.784, 2.012, 24.184], [6.541, 8.676, 23.702], [8.177, -0.064, 18.809], [1.283, 7.262, 24.182], [1.283, 5.824, 25.715], [8.284, 7.264, 24.183], [10.05, 7.177, 17.758], [1.272, 3.163, 15.711], [8.402, 7.563, 21.911], [1.479, 7.791, 17.328], [1.0, 7.136, 21.984], [10.034, 9.924, 25.288], [3.138, 9.718, 21.901], [6.418, 0.745, 19.536], [7.123, 3.413, 20.485], [3.036, 6.148, 23.9], [6.536, 9.927, 25.287], [10.036, 8.676, 23.701], [7.012, 8.738, 20.01], [6.5, 1.632, 21.373], [5.644, 1.392, 15.886], [1.283, 2.015, 24.192], [8.286, 2.016, 24.189], [3.033, 9.923, 25.287], [8.289, 3.382, 25.666], [8.828, 1.851, 19.538], [10.237, 7.536, 19.792], [3.033, 4.676, 25.292], [6.537, 0.898, 23.897], [1.355, 10.113, 14.062], [4.786, 5.824, 25.718], [8.287, 8.63, 25.658], [3.838, 6.306, 20.587], [3.033, 8.675, 23.7], [9.286, 10.094, 20.489], [6.417, 9.288, 17.697], [2.539, 1.956, 13.86], [2.233, 6.507, 19.388], [3.149, 7.113, 17.623], [7.938, 6.858, 18.452], [3.763, 3.603, 18.182], [6.897, 2.553, 16.589], [7.589, 6.98, 20.31], [3.876, 9.739, 14.419], [7.311, 8.035, 16.574], [5.387, 3.561, 17.402], [8.882, 7.61, 15.526], [7.965, 1.219, 17.167], [3.372, 2.202, 19.586], [10.155, 5.271, 18.651], [7.696, 3.848, 17.967], [1.402, 0.49, 16.639], [6.611, 9.007, 15.208], [4.187, -0.184, 17.807], [8.701, 5.427, 20.585], [7.563, 3.268, 15.211], [6.396, 6.611, 16.441], [10.326, 3.569, 20.549], [10.01, 1.454, 14.738], [3.012, 9.754, 19.885], [8.626, 3.706, 19.508], [8.984, 8.959, 17.629], [4.006, 8.061, 16.424], [1.166, 1.23, 15.006], [0.556, 4.12, 17.048], [1.859, 4.057, 18.363], [9.888, 2.983, 17.613]]}, "run_times": ["melt and quench of 2 cells with the learned potential PET-MAD, 64 runs (176 atoms): 2,266 to 5,828 s each on 4 vCPUs (AMD EPYC, Intel Xeon).", "r²SCAN relaxation, 126 runs (176 atoms): 113 to 816 s each on 16 vCPUs (AMD EPYC, Intel Xeon).", "HSE06 single point, 4 runs (176 atoms): 574 to 992 s each on 16 vCPUs (AMD EPYC, Intel Xeon).", "r²SCAN relaxation (176 atoms): 554 s on 16 vCPUs (AMD EPYC)."]}